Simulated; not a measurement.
{"formula": "BaZrS3", "space_group": "Pnma", "property": "relaxed structure and ground state", "method": {"name": "vdW-DF2", "program": "VASP 6.6.1", "in_general": "The crystal is relaxed with density functional theory in VASP, a plane-wave PAW code, using vdW-DF2, a nonlocal van der Waals functional, with spin. DFT starts from a learned potential's guess (PET-MAD or PET-OMat) where that lies near the starting structure, and from the starting structure too where the guess goes far. A few collinear magnetic orders are tried wherever a moment survives, and the relaxation keeps the starting symmetry unless such an order lowers it. All this is at 0 K, for perfectly ordered crystals, without zero-point energy, spin–orbit coupling or a Hubbard U. VASP gives the energies, forces and stresses, and our own optimiser moves the atoms and the cell, with the stress corrected for the finite cutoff."}, "values": {"volume_Å3_per_atom": 26.73, "density_g_per_cm3": 4.03, "formation_energy_eV_per_atom": -2.059, "band_gap_eV": 1.21, "least_direct_gap_eV": 1.21, "magnetic_order": "none"}, "structure": {"cell": {"a": 7.285, "b": 10.221, "c": 7.18}, "sites": [["Ba", "4c", 0.049, 0.25, 0.4902], ["Zr", "4a", 0, 0, 0], ["S", "4c", 0.4923, 0.25, 0.5685], ["S", "8d", 0.2095, 0.5356, 0.7095]], "relaxed_in": "vdW-DF2", "starting_structure": "a calculated one from the Materials Project", "before_relaxation": {"space_group": "Pnma", "cell": {"a": 7.134, "b": 10.042, "c": 7.064}, "sites": [["Ba", "4c", 0.043, 0.25, 0.4912], ["Zr", "4a", 0, 0, 0], ["S", "4c", 0.4942, 0.25, 0.5609], ["S", "8d", 0.2133, 0.5318, 0.7134]]}}, "notes_on_the_results": {"notes": ["Relaxed BaZrS₃: space group Pnma, 20 atoms in the primitive cell, 26.73 Å³ per atom, 4.03 g/cm³", "Neighbours: Ba has 10 S (8 at 3.20 to 3.52 and 2 at 4.03 to 4.09 Å) [2 more S at 4.39 Å]. Zr has 6 S (2 at 2.60, 2 at 2.61 and 2 at 2.62 Å) [ZrS₆ octahedron]. S1 has 2 Zr at 2.60 Å (158° apart) and 4 Ba (2 at 3.20 to 3.28 and 2 at 4.03 to 4.09 Å). S2 has 2 Zr at 2.61 and 2.62 Å (156° apart) and 3 Ba (1 at 3.23, 1 at 3.46 and 1 at 3.52 Å).", "Formation energy: −2.059 eV per atom, from bcc Ba (space group Im-3m), hcp Zr (space group P6_3/mmc) and orthorhombic S₈ (space group Fddd).", "Magnetism: no moments survive from a start with parallel spins.", "Band gap (vdW-DF2): 1.21 eV, direct, at Γ."]}, "run_times": {"this_calculation": ["VASP, vdW-DF2 single point, 2 runs (20 atoms): 89 s (8 k-points, spin-polarised, light settings) and 89 s (36 k-points) on 32 vCPUs (AMD EPYC).", "The learned potential PET-OMat, finite-difference Hessian to precondition DFT's relaxation (20 atoms): 9 s on 4 vCPUs (Intel Xeon).", "VASP, vdW-DF2 relaxation (20 atoms, 8 k-points, 3 steps): 2.7 min on 32 vCPUs (AMD EPYC).", "VASP, vdW-DF2 single point with band energies (20 atoms, 24 k-points, bands at 60 k-points): 5.7 min on 32 vCPUs (AMD EPYC).", "Together these used 6.1 vCPU-hours."]}}